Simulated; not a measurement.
{"formula": "Ba3MoO6", "space_group": "R-3", "property": "elastic stiffness", "method": {"name": "r²SCAN, from the stresses under strains of about 1% with the atoms relaxed, at 0 K", "program": "dft", "known_error": "In our tests of r²SCAN on semiconductors and insulators without moments, the bulk modulus was typically 6% from the measured one (167 crystals), and the shear modulus 4%, mostly too high (57)."}, "notes": ["The constants are the independent ones, in Voigt's notation, with x along a and y in the plane of a and b.", "The first three moduli are a polycrystal's, as Hill's means of Reuss's and Voigt's bounds, and they give the sound speeds and the Debye temperature. The hydrostatic bulk modulus is a single crystal's, in the limit of zero pressure. The minimum conductivity is Cahill's estimate of what vibrations alone would carry in the same solid fully disordered, at high temperature, and isn't the crystal's.", "An elastically stable crystal can still have unstable vibrations.", "The remaining notes are on the crystal's structure and ground state.", "The gap in r²SCAN is typically 20 to 30% too narrow, by our tests."], "structure": {"cell": {"a": 10.305, "c": 11.999}, "sites": [["Ba", "18f", 0.0401, 0.2692, 0.2064], ["Mo", "3a", 0, 0, 0], ["Mo", "3b", 0, 0, 0.5], ["O", "18f", 0.0249, 0.1635, 0.9059], ["O", "18f", 0.0225, 0.1674, 0.4104]], "relaxed_in": "r²SCAN", "starting_structure": "a calculated one from the Alexandria database"}, "values": {"bulk_modulus_GPa": 86.5, "shear_modulus_GPa": 21.9, "young_modulus_GPa": 60.5, "poisson_ratio": 0.38, "elastically_stable": true, "elastic_constants_GPa": {"C11": 127, "C12": 65.0, "C13": 70.5, "C33": 113, "C44": 16.5, "C14": -1.8, "C15": 6.5}, "density_g_per_cm3": 5.45, "hydrostatic_bulk_modulus_GPa": 86.5, "bulk_modulus_bounds_GPa": [86.5, 86.6], "shear_modulus_bounds_GPa": [20.2, 23.6], "universal_anisotropy_index": 0.85, "bulk_over_shear_modulus": 3.96, "young_moduli_along_x_y_z_GPa": [73.5, 73.5, 61.2], "linear_compressibilities_along_x_y_z_per_TPa": [3.6, 3.6, 4.36], "longitudinal_sound_speed_km_per_s": 4.61, "transverse_sound_speed_km_per_s": 2.0, "mean_sound_speed_km_per_s": 2.26, "debye_temperature_K": 255, "minimum_lattice_thermal_conductivity_W_per_m_K": 0.69}, "ground_state": {"method": "r²SCAN", "program": "dft", "energy_above_hull_meV_per_atom": 60, "magnetic_order": "none"}, "notes_on_the_results": {"notes": ["The remaining notes are on the crystal's structure and ground state.", "Another structure of this formula, one from Alexandria in space group P2_1/c, lies 37 meV per atom below the crystal."]}, "run_times": {"this_property": ["r²SCAN relaxation in a fixed cell for the elastic constants, 5 runs (20 atoms, 54 k-points): from 10 s (3 steps) to 25 s (5 steps) on 16 vCPUs (AMD EPYC), summing to 1.7 min."]}}